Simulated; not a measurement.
{"formula": "Tl3UI2F6", "space_group": "C2/m", "property": "magnetic ground state among collinear orders", "method": {"name": "r²SCAN+U (U = 1 eV on uranium)", "program": "dft", "known_error": "On oxides and halides of Ce and uranium we have tested it on only two measured magnets, which are too few to give its error."}, "notes": ["The moments are spins alone, and a site's is that within a sphere whose radius is about 0.4 of its atom's shortest bond.", "The values with spin–orbit coupling rest on a further run, with no atom moved and the spins started along c. All the others leave it out. A small change in an actinide's spin doesn't show that the coupling matters little.", "The moments on uranium are the spins alone, without the orbital moment, which opposes the spin and is usually as large or larger. The real moments on uranium, and their order, may be quite different, or they may vanish.", "In our tests on UO₂, CeO₂ and CeF₃, the gap in r²SCAN+U was about 1 to 3 eV too narrow (against the measured gaps in Chen and Kaltsoyannis, J. Phys. Chem. C 126, 11426, 2022; Lukens et al., Chemical Science, 2023; and Itoh et al., Journal of Luminescence, 2009).", "With spin–orbit coupling a gap in r²SCAN+U is usually too narrow, so it needn't be nearer the real one than the gap without."], "caution": "Some of these results are doubtful; see the notes after them.", "values": {"magnetic_order": "ferromagnetic", "kind_of_order_is_decided_in_this_method": false, "net_moment_μB_per_formula_unit": 1.0, "magnetisation_T": 0.031, "site_moments_μB": {"U": 0.88}, "with_spin_orbit": {"sizes_of_spin_moments_μB": {"U": 0.81}, "net_spin_moment_μB_per_formula_unit": 0.94}, "without_it_on_the_same_k_points": {"sizes_of_spin_moments_μB": {"U": 0.88}, "net_spin_moment_μB_per_formula_unit": 1.0}}, "structure": {"cell": {"a": 17.218, "b": 8.026, "c": 5.437, "beta": 95.86}, "sites": [["Tl", "2a", 0, 0, 0], ["Tl", "4f", 0.25, 0.25, 0.5], ["U", "2d", 0, 0.5, 0.5], ["I", "4i", 0.197, 0, 0.9836], ["F", "4i", 0.3805, 0, 0.5538], ["F", "8j", 0.0218, 0.3112, 0.7575]], "relaxed_in": "r²SCAN+U (U = 1 eV on uranium)", "starting_structure": "a calculated one from the Alexandria database"}, "ground_state": {"method": "r²SCAN+U", "program": "dft", "energy_above_hull_meV_per_atom": 53}, "notes_on_the_results": {"notes": ["The lowest orders that were compared lie within 1 meV per magnetic atom of each other, so in this method the crystal would order only below about 10 K, if at all, unless other pairs of spins couple more strongly.", "The magnetic order is undecided, since the lowest states are too close to rank with confidence. One of them has opposed spins and no net moment, and the values are for another.", "This is the lowest state found from seven collinear starts. With the full k-points, and relaxed only where that promised a gain, the best other state, in which the share of U–U pairs that are opposed is all at 5.44 Å, all at 8.03 Å and half at 9.50 Å, lies within 0.1 meV per U of it.", "The electrons with a U may settle in several states, and this is the lowest that a search found in this cell."]}}